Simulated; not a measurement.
{"formula": "C4H7Cl3O", "space_group": "P2_1/c", "property": "spin–orbit splittings at the band edges", "method": {"name": "r²SCAN with spin–orbit coupling", "program": "dft", "known_error": "In our tests on 11 semiconductors with no atom heavier than tellurium, r²SCAN's split-off energies were typically 5% under the measured ones (in Carrier and Wei, arXiv:cond-mat/0403409), while its gaps are usually too narrow, and its spin splittings have had only one test against measurement (Sakano et al., arXiv:1205.3005)."}, "notes": ["The bands, and so the gap, were made self-consistent with spin–orbit coupling, with no atom moved.", "The crystal has an inversion, which with time reversal keeps every level twofold, so no band's spins are split.", "Coordinates of k are in the reciprocal axes of the conventional cell.", "The remaining notes are on the crystal's structure and ground state.", "In a crystal of molecules, the gap in r²SCAN+rVV10 was typically 35 to 45% narrower than by G₀W₀ in our tests."], "structure": {"cell": {"a": 5.769, "b": 13.119, "c": 11.258, "beta": 119.79}, "sites": [["C", "4e", 0.1204, 0.1874, 0.0557], ["C", "4e", 0.1005, 0.0117, 0.7701], ["C", "4e", 0.1381, 0.5094, 0.8716], ["C", "4e", 0.3699, 0.0116, 0.7804], ["H", "4e", 0.1073, 0.1049, 0.0479], ["H", "4e", 0.1277, 0.5722, 0.9328], ["H", "4e", 0.1364, 0.0615, 0.4224], ["H", "4e", 0.322, 0.5143, 0.8674], ["H", "4e", 0.3891, 0.5569, 0.2302], ["H", "4e", 0.387, 0.0769, 0.7249], ["H", "4e", 0.5292, 0.014, 0.8867], ["O", "4e", 0.0752, 0.0127, 0.8714], ["Cl", "4e", 0.1402, 0.2236, 0.212], ["Cl", "4e", 0.1707, 0.7381, 0.5856], ["Cl", "4e", 0.4099, 0.2271, 0.0517]], "relaxed_in": "r²SCAN+rVV10", "starting_structure": "a measured one from the Crystallography Open Database"}, "values": {"r²SCAN_gap_without_the_coupling_eV": 3.79, "r²SCAN_gap_with_the_coupling_eV": 3.79, "valence_top_at": "Γ", "conduction_bottom_at": "near k = (0.33, 0, −0.33)", "valence_spin_splitting_meV": 0, "valence_spin_splitting_coefficient_α_eV_Å": 0, "conduction_spin_splitting_meV": 0, "conduction_spin_splitting_coefficient_α_eV_Å": 0}, "ground_state": {"method": "r²SCAN+rVV10", "program": "dft", "energy_above_hull_meV_per_atom": 195, "magnetic_order": "none"}, "notes_on_the_results": {"notes": ["Without the coupling, neither edge is a threefold level that lies clear of the other bands, so no split-off energy is given.", "The remaining notes are on the crystal's structure and ground state.", "Its volume ends 8% smaller than in the measured structure from which it began. The calculation leaves out thermal and zero-point expansion."]}, "run_times": {"this_property": ["r²SCAN single point, 2 runs (60 atoms): 10 s (16 k-points) and 38 s (60 k-points) on 16 vCPUs (Intel Xeon).", "r²SCAN single point with band energies, 3 runs (60 atoms, 16 k-points): from 8 s (bands at 23 k-points) to 18 s (bands at 34 k-points) on 16 vCPUs, summing to 40 s.", "r²SCAN+SOC single point with band energies (60 atoms, 16 k-points, with a search for the band edges over many further k-points): 37 s on 16 vCPUs (Intel Xeon).", "Together these used 33 vCPU-minutes."]}}